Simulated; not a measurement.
{"formula": "Li2W2O7", "space_group": "P-1", "property": "point defect", "of": {"defect": "O vacancy", "site": ["O", "2i", 0.0799, 0.7118, 0.8679]}, "method": {"name": "r²SCAN supercell at one k-point, searched from several starting structures in PBEsol, corrected for its size, and set against HSE06's band edges", "program": "VASP 6.6.1, with our DFT code for the band edges and the permittivity, and pydefect 0.10.1 for the correction", "known_error": "Seven anion vacancies' levels were 0.6 eV from measured ones on average; formation energies were 0.5 eV off for Schottky and Frenkel pairs, nearly all in halides, and a like calculation of neutral oxygen vacancies was 0.8 eV off."}, "notes": ["In such a compound of W, HSE06's gap may be too wide as well as too narrow, and the levels' depths err with it. The edges' error also passes into the formation energies of charged states, and of those with a shallow or localised carrier.", "The remaining notes are on the crystal's structure and ground state.", "In a wide-gap oxide of Ti, V, Nb, Ta, Mo or W, the gap in r²SCAN is typically 0 to 15% below the measured edge of absorption, by our tests."], "caution": "The crystal's structure or ground state is in some doubt; see the notes after the results.", "values": {"host_band_gap_eV": 5.11, "stable_charges": [2, 1, 0], "transition_levels": [{"charges": "+2/+1", "above_valence_band_eV": 3.29, "below_conduction_band_eV": 1.82}, {"charges": "+1/0", "above_valence_band_eV": 4.34, "below_conduction_band_eV": 0.77}], "formation_energy_with_fermi_level_at_valence_band_top_eV": {"+2": -4.19, "+1": -0.9, "0": 3.44}, "formation_energy_with_fermi_level_in_mid_gap_eV": 0.92, "growth_for_these_energies": {"favours_the_defect": "most", "chemical_potentials_from_elements_at_0_K_eV": {"O": -2.54}, "in_equilibrium_with": ["solid Li₂WO₄ from the Materials Project", "solid W₁₇O₄₇ from the Materials Project"]}, "opposite_growth": {"chemical_potentials_from_elements_at_0_K_eV": {"O": -1.1}, "in_equilibrium_with": ["O₂ gas at 1000 K and 1 bar"], "adds_to_formation_energy_eV": 1.45}, "unpaired_electrons": {"+2": 0, "+1": 1, "0": 0}, "capture_of_a_carrier": {"charge_before": 1, "captures": "hole", "zero_phonon_line_eV": 3.29, "relaxation_energy_eV": 1.27, "mean_phonon_energy_meV": 71, "huang_rhys_factor": 18.0, "classical_barrier_to_nonradiative_capture_eV": 0.8, "emission_peak_if_radiative_eV": 2.02, "emission_width_at_300_K_eV": 0.75}}, "structure": {"cell": {"a": 5.06, "b": 7.049, "c": 8.33, "alpha": 69.66, "beta": 77.44, "gamma": 84.82}, "sites": [["Li", "2i", 0.3093, 0.2394, 0.4046], ["Li", "2i", 0.1409, 0.5024, 0.7666], ["W", "2i", 0.1873, 0.9507, 0.8354], ["W", "2i", 0.3017, 0.7466, 0.3221], ["O", "2i", 0.0497, 0.1063, 0.6323], ["O", "2i", 0.0799, 0.7118, 0.8679], ["O", "2i", 0.1801, 0.9144, 0.0749], ["O", "2i", 0.1789, 0.5217, 0.3201], ["O", "2i", 0.3553, 0.6868, 0.5362], ["O", "2i", 0.3529, 0.2522, 0.7999], ["O", "2i", 0.4607, 0.0623, 0.266]], "relaxed_in": "r²SCAN", "starting_structure": "a calculated one from the Materials Project"}, "ground_state": {"method": "r²SCAN", "program": "our DFT code", "energy_above_hull_meV_per_atom": 0, "magnetic_order": "none"}, "notes_on_the_results": {"notes": ["Charges from +2 to −2 were calculated, in a supercell of 88 atoms whose images lie 9.6 Å apart. There, at one mean-value k-point, away from Γ, VASP relaxed 14 defect structures with PBEsol, and then, with r²SCAN, the best at each charge that the defect held. A relaxation stops, often at its first step in the second functional, once it is predicted to gain under 4 meV more in the first or 8 meV in the second, and that gain is counted. One that runs out of steps may have up to 50 meV left. The size correction (after Kumagai and Oba) uses a static permittivity of 5.9 to 11.6 by axis. Of three sites it is on the one that is lowest at a charge of +2, by 0.53 and 0.93 eV in PBEsol. Its other charges were started only there, and on another site its levels may differ. Of the seven sites that O has, only three were calculated.", "Aligned by the mean electrostatic potential, HSE06's valence-band top lies 0.71 eV below r²SCAN's, and its conduction-band bottom 0.43 eV above r²SCAN's, whose gap is 3.96 eV with the supercell's settings. These values leave out spin–orbit coupling, which narrows the ground state's gap by 0.03 eV. Unless it is said below, a deep level stays put while those edges move, so its depth changes by that edge's shift.", "At a charge of +2, its nearest W (at first 1.73 Å away) moves about 0.6 Å outwards, and its nearest Li (at first 1.91 Å away) moves about 0.25 Å outwards. At a charge of +1, with one unpaired electron and 75% of the atoms' spin on one W, its nearest W (at first 1.73 Å away) moves about 0.55 Å outwards, and its nearest Li (at first 1.91 Å away) moves about 0.25 Å outwards. At a charge of 0, its nearest W (at first 1.73 Å away) moves about 0.15 Å inwards, and its nearest Li (at first 1.91 Å away) moves about 0.1 Å inwards.", "At a charge of +1 the defect can capture a hole from the valence-band top, which frees 3.29 eV. The atoms then move, by 3.4 amu^½ Å in mass-weighted distance, and give 1.27 eV to phonons, so the emission peaks at 2.02 eV. Of that relaxation, 0.40 eV is the correction for the cell's size, mostly for the ions' polarisation beyond it. The motion and its forces are only those within the cell. By the forces that set off that motion, the phonons' mean energy is 71 meV, and so the Huang–Rhys factor is 18. That makes the band 0.70 eV wide at half its height in the cold, and 0.75 eV at 300 K. The two states' parabolas cross 0.80 eV up, which is the classical barrier to capture without light. Any error in HSE06's gap passes into these energies. Stiff modes rule the phonons' mean energy, so the Huang–Rhys factor is a lower bound. The hole is taken from its band's edge, though by this method it first traps itself in this crystal, by 0.91 eV, which would lower the zero-phonon line by as much. In our tests in GaN, this method's emission peaks were 0.15 to 0.9 eV too low.", "O₂ is taken as no richer than at 1000 K and 1 bar, and all else is at 0 K. With the Fermi level less than 2.09 eV above the valence-band top its energy is below zero, so it would form until it had pushed the Fermi level back.", "The remaining notes are on the crystal's structure and ground state.", "The crystal's relaxation moved far from the starting structure."]}, "run_times": {"this_property": ["Our DFT code, r²SCAN single point (22 atoms, 45 k-points): 18 s on 4 vCPUs (AMD EPYC).", "Our DFT code, HSE06 single point with band energies (22 atoms, 24 k-points, bands at 4 k-points): 87 s on 16 vCPUs (AMD EPYC).", "Our DFT code, r²SCAN single point with band energies (22 atoms, 72 k-points, bands at 4 k-points): 10 s on 16 vCPUs (AMD EPYC).", "Our DFT code, r²SCAN DFPT Γ-point phonons, permittivity and Born charges with their ground state (22 atoms, 45 k-points, further k-points of its own for the field's response): 45 s on 16 vCPUs (AMD EPYC).", "pydefect, finite-size charge corrections, 15 runs: 2 to 3 s each on 4 vCPUs, summing to 32 s.", "Its runs, timed or not, include those on the perfect crystal, and any on an element, but not those behind its hull of competing phases."]}}